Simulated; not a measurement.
{"step": "CHCHO* + O* → CHCO* + OH*", "face": "Ir(100)", "about": "Part of a network of reactions for the thermal atomic layer deposition of Ir on itself. The slab was cut from the crystal at rev-vdW-DF2's lattice (a = 3.859 Å), and is 7.7 Å thick, with its lowest 60% of atoms held. In rev-vdW-DF2 its surface energy is 22% above that of the lowest face that was tried, (111). In rev-vdW-DF2's tests of this slab with Cl, CO and an adatom, a finer k-mesh than the energies' moved an energy of adsorption by up to 0.009 eV (0.5%), a wider cell (where the site was the same) by 0.02 eV (0.9%), and more held layers by 0.06 eV (3.3%), where the percentages are of those energies' mean size. This face is as it was cut. A real clean Ir(100) takes on a denser, nearly hexagonal top layer, which many adsorbates undo, and which wasn't calculated.", "method": "Plane-wave PAW DFT in our DFT code. rev-vdW-DF2 made the structures and vibrations, from starts that learned potentials proposed, and r²SCAN+rVV10, optB88-vdW and RPBE are single points on those structures. optB88-vdW is close kin to rev-vdW-DF2, so their agreement shows little, and RPBE has no dispersion, so it binds large fragments too weakly. A star marks what is adsorbed. Each fragment is alone in its cell on a clean face, where a film that grows is crowded and rough. Energies are electronic, with no zero-point energy unless they say so. The slab is Ir80, with its lowest 48 atoms held, in a cell of 1.19 nm² by 25 Å, with a dipole correction. Its k-mesh is 2×2 shifted for structures and 3×3 shifted for energies, which are extrapolated from a Gaussian smearing of 0.2 eV. Each energy had a search for lower electronic states. rev-vdW-DF2's also tested for a magnet, and the other methods have spin only where it found one. Wavenumbers are with the slab held still, so by the reduced mass the stretch of a bond to one of its atoms is too low, by up to about half where that atom is much the lighter. Reactants and products are each at their lowest found, and apart, from runs that aren't among those timed here. Atoms count as bonded within 1.22 times the sum of their covalent radii plus 0.1 Å, and hollows of different stacking aren't told apart.", "search": "The learned potential PET-MAD began 18 scans and 40 guesses with the bonds half made, and refined the lowest, which it also tried at 24 other places. Another learned potential climbed from 32 copies of the lowest tops. DFT tried 2 of the lowest paths, and a lower one may exist. Moves between sites and conformers are taken to be faster than the step. One calculator jumped between all these structures, which is the likely cause of any warning on its trajectory's energy.", "known_errors": ["Against 15 barriers of small molecules on Ru, Rh, Ir and NiAl, derived from measurements (three are those of functionals that match molecular beams, one of them RPBE), the mean absolute error was 0.41 eV (46% of the mean size) in rev-vdW-DF2, 0.50 (55%) in r²SCAN+rVV10, 0.35 (39%) in optB88-vdW and 0.16 (18%) in RPBE. On average rev-vdW-DF2 put the 7 from the gas 0.56 eV (77%) too low, the 5 splittings on the surface 0.29 eV (31%) too low and the 3 recombinations 0.28 eV (22%) too high. In rev-vdW-DF2, 29 differences between them of over 0.2 eV (0.87 on average) were 58% off, and 86% had the right sign. So rev-vdW-DF2 missed our pass mark (0.2 eV and 25%, with differences under 50% off and 85% right in sign). RPBE met it. Trends between faces are barely tested. No measured case had a halogen, a precursor or a large ligand, or was on Mo or a silicide.", "A random 162 steps were searched again on PET-MAD alone, about three times as hard and from another seed. In rev-vdW-DF2 its top was over 0.1 eV lower (about 14% of a typical barrier) in 24, and that much higher in 11. Only 10 of the lower ones were converged saddles that lead to the products, and those were at most 0.5 eV lower.", "As a test of the program alone, VASP made r²SCAN+rVV10 single points on the same structures for 1099 steps of smaller fragments without spin. Its barriers differed from our DFT code's by a mean 0.004 eV (0.6% of their mean size), and by at most 0.03."], "outcome": "The top is a saddle that was converged on DFT's forces, with a negative curvature along its mode. DFT relaxations from its two sides gave the structures before and after it. Those could stop at 0.05 eV/Å, so either may be a shelf and no true minimum.", "top_above_the_reactants_eV": {"rev-vdW-DF2": 1.46, "r²SCAN+rVV10": 1.71, "optB88-vdW": 1.46, "RPBE": 1.16, "range": "0.55 eV, 38% of their mean size (0.25 eV without RPBE)"}, "reaction_energy_eV": {"rev-vdW-DF2": -0.23, "r²SCAN+rVV10": -0.16, "optB88-vdW": -0.2, "RPBE": -0.46, "range": "0.30 eV, 114% of their mean size (0.07 eV without RPBE)", "signs": "agree"}, "rates": {"about": "By transition-state theory, at kT/h over the highest in free energy of the top and the two sides, with no tunnelling, diffusion or count of equivalent paths. Where two fragments meet, a constant is per site, and is to be multiplied by both coverages. The adsorbate's atoms vibrate harmonically on a rigid slab, with imaginary modes and those under 50 cm⁻¹ raised to that, which understates the entropy of what is loosely bound.", "°C": [200, 300, 400], "forward": {"rev-vdW-DF2_zero_point_change_to_the_top_eV": -0.19, "rev-vdW-DF2_prefactor_over_the_top_at_300_°C_per_s": "4.9e+13", "log10_rate_constant_per_s": {"rev-vdW-DF2": [0.0, 2.5, 4.2], "r²SCAN+rVV10": [-2.7, 0.3, 2.4], "optB88-vdW": [0.0, 2.5, 4.2], "RPBE": [3.3, 5.2, 6.5], "range": [6.0, 4.9, 4.1], "range_without_RPBE": [2.7, 2.2, 1.8]}}, "backward": {"rev-vdW-DF2_zero_point_change_to_the_top_eV": -0.16, "rev-vdW-DF2_prefactor_over_the_top_at_300_°C_per_s": "7.7e+12", "log10_rate_constant_per_s": {"rev-vdW-DF2": [-3.5, -0.6, 1.4], "r²SCAN+rVV10": [-5.5, -2.2, 0.0], "optB88-vdW": [-3.1, -0.3, 1.7], "RPBE": [-2.7, 0.0, 2.0], "range": [2.8, 2.2, 2.0], "range_without_RPBE": [2.4, 1.9, 1.7]}}}, "in_rev-vdW-DF2": {"apart": {"CHCHO*": "C to 2 Ir; C to 1 Ir; O to 2 Ir", "O*": "O to 2 Ir", "CHCO*": "C to 2 Ir; C to 1 Ir", "OH*": "O to 2 Ir"}, "along_the_path": {"before": {"eV_against_the_top_on_the_structures_mesh": -0.37, "parting_C3–H4_Å": 1.11, "forming_H4–O6_Å": 1.96, "bonded": "C to 2 Ir; O to 2 Ir"}, "top": {"eV_against_the_top_on_the_structures_mesh": 0.0, "parting_C3–H4_Å": 1.33, "forming_H4–O6_Å": 1.22, "bonded": "C to 2 Ir; O to 2 Ir"}, "after": {"eV_against_the_top_on_the_structures_mesh": -0.82, "parting_C3–H4_Å": 2.28, "forming_H4–O6_Å": 0.98, "bonded": "C to 2 Ir; O to 2 Ir"}}, "at_the_top": {"bonds_to_the_slab_Å": {"C1–Ir(s)": [2.08, 2.08], "O6–Ir(s)": [2.02, 2.02]}, "own_bonds_Å": {"C1–H2": 1.11, "C1–C3": 1.47, "C3–H4": 1.33, "C3–O5": 1.19, "H4–O6": 1.22}, "bader_charge_e": -0.78, "bader_charges_e": {"C1": -0.29, "H2": 0.08, "C3": 0.87, "H4": 0.37, "O5": -0.99, "O6": -0.81}, "work_function_eV": {"clean": 5.81, "with_it": 5.9}, "d_band_centre_of_the_bonded_atoms_when_clean_eV": -2.02, "largest_move_of_a_slab_atom_Å": 0.11, "wavenumbers_cm-1": "1111i 27 105 246 295 325 354 422 464 603 689 730 869 1045 1088 1230 1761 2821", "structure_Å": "C1 0.00 0.00 1.61; H2 0.00 -1.03 2.04; C3 0.01 0.95 2.74; H4 0.00 2.17 2.21; O5 0.02 0.82 3.92; O6 0.00 3.15 1.49; Ir(s) -1.37 0.31 0.07; Ir(s) 1.37 0.31 0.07; Ir(s) -1.44 3.09 0.08; Ir(s) 1.44 3.09 0.08"}}, "run_times": ["a search for a fragment's poses with the learned potential PET-MAD (85 atoms): 655 s on 16 vCPUs (AMD EPYC).", "a search for a step's saddles with the learned potential PET-MAD (86 atoms): 2,289 s on 16 vCPUs (Intel Xeon).", "rev-vdW-DF2 search for a saddle and its ends in our DFT code, with the learned potential PET-MAD choosing the steps (86 atoms): 2,631 s on 16 vCPUs (Intel Xeon).", "rev-vdW-DF2 relaxation of a slab in our DFT code (80 atoms): 58 s on 16 vCPUs (Intel Xeon).", "rev-vdW-DF2 single point on a slab in our DFT code, with a search for lower electronic states, 3 runs (80 to 86 atoms): 29 to 694 s each on 16 vCPUs (AMD EPYC, Intel Xeon).", "r²SCAN+rVV10 single point on a slab in our DFT code, with a search for lower electronic states, 2 runs (80 to 86 atoms): 193 to 292 s each on 16 vCPUs (AMD EPYC, Intel Xeon).", "optB88-vdW single point on a slab in our DFT code, with a search for lower electronic states, 2 runs (80 to 86 atoms): 49 to 58 s each on 16 vCPUs (AMD EPYC).", "RPBE single point on a slab in our DFT code, with a search for lower electronic states, 2 runs (80 to 86 atoms): 56 to 85 s each on 16 vCPUs (AMD EPYC).", "searches for saddles and their ends with a learned potential, and not DFT (86 atoms): 13 s on one shared H100.", "rev-vdW-DF2 force constants of an adsorbate by finite differences in our DFT code (86 atoms): 1,065 s on 16 vCPUs (Intel Xeon)."]}